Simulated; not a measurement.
{"formula": "Ba3EuTa2O9", "space_group": "P-3m1", "property": "band gap", "method": {"name": "HSE06, without phonons or spin–orbit coupling", "program": "our DFT code", "known_error": "In our tests on three rock-salt chalcogenides of divalent europium, HSE06's gap was 1 to 1.5 eV narrower than the measured one, and we have no test on its other compounds."}, "notes": ["The least direct gap is taken within one spin.", "With divalent europium this gap depends on the code: VASP's is usually about 0.3 eV narrower than our DFT code's.", "HSE06 with spin–orbit coupling isn't set up here for magnets.", "Spin–orbit coupling, which is left out, may change this gap.", "The remaining notes are on the crystal's structure and ground state.", "r²SCAN can make the volume of a compound of divalent Eu 5% too small.", "r²SCAN can choose the wrong magnetic order in a metal."], "caution": "The crystal's structure or ground state is in some doubt; see the notes after the results.", "structure": {"cell": {"a": 5.962, "c": 7.45}, "sites": [["Ba", "1a", 0, 0, 0], ["Ba", "2d", "1/3", "2/3", 0.3222], ["Eu", "1b", 0, 0, 0.5], ["Ta", "2d", "1/3", "2/3", 0.8367], ["O", "3e", 0.5, 0, 0], ["O", "6i", 0.1784, 0.8216, 0.694]], "relaxed_in": "r²SCAN", "starting_structure": "a calculated one, made by putting other elements into a structure from the Materials Project or the Crystallography Open Database and relaxing it with the learned potential PET-OMat"}, "values": {"band_gap_eV": 0.82, "gap_type": "indirect, but nearly direct", "valence_top_at": "L", "conduction_bottom_at": "Γ", "least_direct_gap_eV": 0.83, "least_direct_gap_at": "Γ", "band_gap_with_spin_orbit_eV": null}, "ground_state": {"method": "r²SCAN", "program": "our DFT code", "energy_above_hull_meV_per_atom": 0, "band_gap_eV": 0.0, "band_gap_with_spin_orbit_eV": 0.0, "magnetic_order": "ferromagnetic", "kind_of_order_is_decided_in_this_method": false}, "notes_on_the_results": {"notes": ["Both edges belong to the majority spin.", "The structure was relaxed as a metal's, since r²SCAN leaves it no gap.", "The remaining notes are on the crystal's structure and ground state.", "The magnetic order is undecided, since the lowest states are too close to rank with confidence.", "r²SCAN puts europium's filled 4f states too high, which often closes a gap, and then makes its magnetic order unreliable. In that functional the crystal's electrons nearly fill whole bands, so the real one may well be a semiconductor.", "Spin–orbit coupling takes the ground state's density of states at the Fermi level from 0.22 to 0.37 per eV per atom."]}, "run_times": {"this_property": ["Our DFT code, HSE06 single point with band energies, 2 runs (15 atoms, 100 k-points, spin-polarised): 3.1 min (bands at 4 k-points) and 9.1 min (bands at 5 k-points) on 16 vCPUs.", "Our DFT code, PBEsol+U single point (15 atoms, 18 k-points, spin-polarised): 12 s on 4 vCPUs (Intel Xeon).", "Our DFT code, HSE06 single point (15 atoms, 100 k-points, spin-polarised): 2.1 min on 16 vCPUs (Intel Xeon).", "Together these used 3.8 vCPU-hours."]}}